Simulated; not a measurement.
{"formula": "SrMoN3", "space_group": "P1", "property": "Bader charges", "method": {"name": "r²SCAN, with Bader's analysis of the density", "program": "our DFT code", "known_error": "In our tests on over 100 crystals, our DFT code's and VASP's mean charges of an element differed by 0.01 e in the median, and by about 0.3 e at most, in perchlorates, where our DFT code's match a calculation with all the electrons."}, "notes": ["Sites are numbered by element in the order of the structure's list, and are given only where an element's atoms differ by 0.05 e or more.", "A Bader charge is not an oxidation state: in a salt it's usually smaller, and in an alloy it also counts how the atoms share the space.", "Our own script averages the atoms' charges, and gives any maximum of the density on a bond between two like atoms of a non-metal or metalloid to those atoms."], "caution": "The crystal's structure or ground state is in some doubt; see the notes after the results.", "values": {"mean_charges_e": {"Sr": 1.56, "Mo": 2.2, "N": -1.25}, "charges_of_unlike_sites_e": {"Mo1": 2.14, "Mo2": 2.25, "N1": -1.35, "N2": -1.4, "N3": -1.43, "N4": -1.39, "N5": -0.93, "N6": -1.01}, "mean_basin_volumes_Å3": {"Sr": 16.8, "Mo": 11.3, "N": 14.5}}, "structure": {"cell": {"a": 3.665, "b": 6.319, "c": 6.616, "alpha": 109.94, "beta": 96.42, "gamma": 90.7}, "sites": [["Sr", "1a", 0, 0, 0], ["Sr", "1a", 0.0637, 0.5366, 0.4672], ["Mo", "1a", 0.4763, 0.5125, 0.984], ["Mo", "1a", 0.5392, 0.037, 0.4802], ["N", "1a", 0.0642, 0.1056, 0.4229], ["N", "1a", 0.5127, 0.337, 0.1422], ["N", "1a", 0.5221, 0.8096, 0.1673], ["N", "1a", 0.5531, 0.8701, 0.6455], ["N", "1a", 0.6517, 0.3822, 0.6819], ["N", "1a", 0.9462, 0.4907, 0.8427]], "relaxed_in": "r²SCAN", "starting_structure": "a calculated one from the Alexandria database"}, "ground_state": {"method": "r²SCAN", "program": "our DFT code", "energy_above_hull_meV_per_atom": 54, "magnetic_order": "none"}, "notes_on_the_results": {"notes": ["The remaining notes are on the crystal's structure and ground state.", "Learned potentials relaxed some other structures of this formula and put them higher, and DFT didn't calculate them, so one may still be lower.", "At its size, the gap in r²SCAN is typically 20 to 40% too narrow, by our tests, and can be under half the real one."]}, "run_times": {"this_property": ["Our DFT code, r²SCAN single point with Bader charges (10 atoms, 270 k-points): 15 s on 16 vCPUs (AMD EPYC)."]}}